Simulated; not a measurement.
{"formula": "Be2TeSe", "space_group": "I-42d", "property": "elastic stiffness", "method": {"name": "r²SCAN, from the stresses under strains of about 1% with the atoms relaxed, at 0 K", "program": "dft", "known_error": "In our tests of r²SCAN on semiconductors and insulators without moments, the bulk modulus was typically 6% from the measured one (167 crystals), and the shear modulus 4%, mostly too high (57)."}, "notes": ["The constants are the independent ones, in Voigt's notation, with x along a and y in the plane of a and b.", "The first three moduli are a polycrystal's, as Hill's means of Reuss's and Voigt's bounds, and they give the sound speeds and the Debye temperature. The hydrostatic bulk modulus is a single crystal's, in the limit of zero pressure. The minimum conductivity is Cahill's estimate of what vibrations alone would carry in the same solid fully disordered, at high temperature, and isn't the crystal's.", "An elastically stable crystal can still have unstable vibrations.", "The values leave out spin–orbit coupling.", "The remaining notes are on the crystal's structure and ground state.", "The gap in r²SCAN is typically 20 to 30% too narrow, by our tests.", "With spin–orbit coupling a gap in r²SCAN is usually too narrow, so it needn't be nearer the real one than the gap without."], "structure": {"cell": {"a": 5.412, "c": 10.811}, "sites": [["Be", "8d", 0.2779, 0.25, 0.125], ["Te", "4a", 0, 0, 0], ["Se", "4b", 0, 0, 0.5]], "relaxed_in": "r²SCAN", "starting_structure": "a calculated one from the Alexandria database"}, "values": {"bulk_modulus_GPa": 68.4, "shear_modulus_GPa": 49.0, "young_modulus_GPa": 119, "poisson_ratio": 0.21, "elastically_stable": true, "elastic_constants_GPa": {"C11": 116, "C12": 44.2, "C13": 44.7, "C33": 116, "C44": 60.7, "C66": 60.3}, "density_g_per_cm3": 4.71, "hydrostatic_bulk_modulus_GPa": 68.4, "bulk_modulus_bounds_GPa": [68.4, 68.4], "shear_modulus_bounds_GPa": [47.4, 50.6], "universal_anisotropy_index": 0.34, "bulk_over_shear_modulus": 1.39, "young_moduli_along_x_y_z_GPa": [91.5, 91.5, 91.0], "linear_compressibilities_along_x_y_z_per_TPa": [4.88, 4.88, 4.86], "longitudinal_sound_speed_km_per_s": 5.33, "transverse_sound_speed_km_per_s": 3.23, "mean_sound_speed_km_per_s": 3.57, "debye_temperature_K": 392, "minimum_lattice_thermal_conductivity_W_per_m_K": 0.9}, "ground_state": {"method": "r²SCAN", "program": "dft", "energy_above_hull_meV_per_atom": 28, "magnetic_order": "none"}, "run_times": {"this_property": ["r²SCAN relaxation in a fixed cell for the elastic constants, 3 runs (8 atoms, 147 k-points, 4 steps): 15 to 24 s each on 4 vCPUs, summing to 61 s.", "r²SCAN relaxation in a fixed cell for the elastic constants (8 atoms, 147 k-points, 4 steps): 7 s on 16 vCPUs (AMD EPYC).", "Together these used 5.9 vCPU-minutes."]}}